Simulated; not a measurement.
{"formula": "Cu3SbS4", "space_group": "I-42m", "property": "shifts of the vibrations at Γ with pressure", "method": {"name": "harmonic modes at Γ, from force constants by perturbation theory in r²SCAN, in cells with 2% less and more volume, with the shape and atoms relaxed", "program": "The DFT code, with our own scripts for the modes and their slopes", "known_error": "In our only test on a metal, Sb, the slope was nearly twice the measured one, while in 14 insulators without moments, half of 62 measured slopes, all under 10 cm⁻¹ per GPa, were met within 0.4."}, "notes": ["A Grüneisen parameter is −d ln ν/d ln V, and a slope is that times the frequency over the bulk modulus, both at zero pressure and 0 K.", "In our tests, two codes' Grüneisen parameters differed by up to 0.15 for lines above 170 cm⁻¹, and mostly by up to 0.4 for those from 90 to 150, and none under 90 was compared. For a line near 90 cm⁻¹ that pressure softens fast, they were −5.9 and −4.4.", "The k-points can move a metal's low modes far: in our tests a denser mesh raised one by half in one metal, and made a large imaginary one real in another.", "The values leave out spin–orbit coupling.", "The remaining notes are on the crystal's structure and ground state.", "r²SCAN puts Cu's and Ag's filled d levels too high, so such a compound's gap is typically 0.6 to 1.1 eV too narrow, and can close."], "caution": "Some of these results are doubtful; see the notes after them.", "values": {"highest_mode_slope_cm-1_per_GPa": 7.3, "highest_mode_gruneisen_parameter": 1.76, "least_gruneisen_parameter_of_modes_from_50_cm-1": -1.1, "modes": [{"frequency_cm-1": 73, "symmetry": "E", "allowed_in": "Raman and infrared", "gruneisen_parameter": -1.1, "slope_cm-1_per_GPa": -1.1, "kinetic_energy_and_motion": "Cu 74%, S 16%"}, {"frequency_cm-1": 84, "symmetry": "B1", "allowed_in": "Raman", "gruneisen_parameter": 0.1, "slope_cm-1_per_GPa": 0.1, "kinetic_energy_and_motion": "Cu 89%"}, {"frequency_cm-1": 93, "symmetry": "E", "allowed_in": "Raman and infrared", "gruneisen_parameter": 0.2, "slope_cm-1_per_GPa": 0.2, "kinetic_energy_and_motion": "Cu 58%, Sb 28%"}, {"frequency_cm-1": 97, "symmetry": "B2", "allowed_in": "Raman and infrared", "gruneisen_parameter": 0.7, "slope_cm-1_per_GPa": 0.9, "kinetic_energy_and_motion": "Cu 55%, Sb 35%"}, {"frequency_cm-1": 143, "symmetry": "E", "allowed_in": "Raman and infrared", "gruneisen_parameter": 2.3, "slope_cm-1_per_GPa": 4.3, "kinetic_energy_and_motion": "Cu 85%"}, {"frequency_cm-1": 150, "symmetry": "B2", "allowed_in": "Raman and infrared", "gruneisen_parameter": 2.1, "slope_cm-1_per_GPa": 4.1, "kinetic_energy_and_motion": "Cu 81%"}, {"frequency_cm-1": 230, "symmetry": "E", "allowed_in": "Raman and infrared", "gruneisen_parameter": 2.6, "slope_cm-1_per_GPa": 7.8, "kinetic_energy_and_motion": "S 73%, Cu 24%; stretches Cu–S"}, {"frequency_cm-1": 232, "symmetry": "B2", "allowed_in": "Raman and infrared", "gruneisen_parameter": 2.55, "slope_cm-1_per_GPa": 7.7, "kinetic_energy_and_motion": "S 75%, Cu 21%; stretches Cu–S"}, {"frequency_cm-1": 248, "symmetry": "A1", "allowed_in": "Raman", "gruneisen_parameter": 2.39, "slope_cm-1_per_GPa": 7.7, "kinetic_energy_and_motion": "S 100%; stretches Sb–S"}, {"frequency_cm-1": 271, "symmetry": "E", "allowed_in": "Raman and infrared", "gruneisen_parameter": 2.23, "slope_cm-1_per_GPa": 7.9, "kinetic_energy_and_motion": "S 86%; stretches Cu–S"}, {"frequency_cm-1": 281, "symmetry": "A2", "allowed_in": "neither Raman nor infrared", "gruneisen_parameter": 1.73, "slope_cm-1_per_GPa": 6.3, "kinetic_energy_and_motion": "S 100%; stretches Cu–S"}, {"frequency_cm-1": 297, "symmetry": "A1", "allowed_in": "Raman", "gruneisen_parameter": 1.62, "slope_cm-1_per_GPa": 6.3, "kinetic_energy_and_motion": "S 100%; stretches Cu–S"}, {"frequency_cm-1": 298, "symmetry": "B1", "allowed_in": "Raman", "gruneisen_parameter": 1.9, "slope_cm-1_per_GPa": 7.3, "kinetic_energy_and_motion": "S 89%; stretches Cu–S"}, {"frequency_cm-1": 301, "symmetry": "E", "allowed_in": "Raman and infrared", "gruneisen_parameter": 1.79, "slope_cm-1_per_GPa": 7.0, "kinetic_energy_and_motion": "S 79%, Sb 21%; stretches Sb–S"}, {"frequency_cm-1": 317, "symmetry": "B2", "allowed_in": "Raman and infrared", "gruneisen_parameter": 1.76, "slope_cm-1_per_GPa": 7.3, "kinetic_energy_and_motion": "S 81%, Sb 19%; stretches Sb–S"}], "bulk_modulus_GPa": 77, "percent_change_of_axes_for_1_percent_of_volume": {"a": 0.34, "c": 0.32}}, "structure": {"cell": {"a": 5.373, "c": 10.735}, "sites": [["Cu", "2a", 0, 0, 0], ["Cu", "4d", 0, 0.5, 0.25], ["Sb", "2b", 0, 0, 0.5], ["S", "8i", 0.2383, 0.2383, 0.1317]], "relaxed_in": "r²SCAN", "starting_structure": "a measured one from the Crystallography Open Database"}, "ground_state": {"method": "r²SCAN", "program": "dft", "energy_above_hull_meV_per_atom": 15, "magnetic_order": "none"}, "notes_on_the_results": {"notes": ["If it's really a metal, free electrons largely hide the infrared lines.", "A separate calculation of its harmonic spectrum, by frozen waves, found no imaginary mode at its own wavevectors."]}, "run_times": {"this_property": ["r²SCAN relaxation in a fixed cell, 5 runs (8 atoms, 600 k-points): from 8 s (1 step) to 15 s (3 steps) on 16 vCPUs (AMD EPYC), summing to 57 s.", "r²SCAN DFPT Γ-point phonons with their ground state, 3 runs (8 atoms, 600 k-points): 9.2 to 10 min each on 16 vCPUs (AMD EPYC), summing to 29 min.", "Together these used 8.1 vCPU-hours."]}}